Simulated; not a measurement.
{"formula": "Mn2SiO4", "space_group": "Pnma", "property": "sound speeds, the Debye temperature, and rough estimates of the thermal conductivity", "method": {"name": "Christoffel's equation for sound, starting from the crystal as relaxed in r²SCAN+rVV10", "program": "dft", "run_in": "r²SCAN+rVV10", "by_quantity": ["Debye temperature, longitudinal speed of sound, transverse speed of sound: r²SCAN+rVV10, from the elastic constants"], "in_general": "The elastic constants, from strained cells in the ground state's own method, give the speeds and the Debye temperature. Cahill's model gives the conductivity of a glass, and Slack's formula a rough one for the crystal, with no scattering calculated and the anharmonicity guessed from Poisson's ratio. In our test on 51 measured crystals, with r²SCAN's elastic constants, Slack's was typically off by a factor of 2.6, either way. The ground state's own program gives the stresses. Our own scripts fit the elastic constants to them, and apply the published formulas."}, "structure": {"cell": {"a": 10.467, "b": 6.233, "c": 4.882}, "sites": [["Mn", "4a", 0, 0, 0], ["Mn", "4c", 0.2183, 0.25, 0.4834], ["Si", "4c", 0.4028, 0.25, 0.9266], ["O", "4c", 0.0478, 0.25, 0.7114], ["O", "4c", 0.4063, 0.25, 0.2583], ["O", "8d", 0.165, 0.5402, 0.2853]], "relaxed_in": "r²SCAN+rVV10", "starting_structure": "a measured one from the Crystallography Open Database"}, "values": {"longitudinal_sound_speed_of_a_polycrystal_in_km/s": 6.95, "shear_sound_speed_of_a_polycrystal_in_km/s": 3.51, "Debye_mean_of_the_sound_speeds_in_km/s": 3.91, "highest_sound_speed_in_any_direction_in_km/s": 7.85, "lowest_sound_speed_in_any_direction_in_km/s": 3.16, "acoustic_impedance_of_a_polycrystal_in_MRayl": 29.3, "Debye_temperature_from_the_elastic_constants_in_K": 518, "least_lattice_thermal_conductivity_at_300_K_by_Cahill's_model_in_W/(m_K)": 1.24, "lattice_thermal_conductivity_at_300_K_by_Slack's_formula_in_W/(m_K)": 2.6}, "notes_on_the_results": {"notes": ["Sound, from the elastic constants by the DFT code's r²SCAN+rVV10: in a polycrystal 6.95 km/s lengthwise and 3.51 in shear, from a bulk modulus of 134 GPa, a shear modulus of 51.9 GPa and a density of 4.21 g/cm³. Its acoustic impedance is 29.3 MRayl.", "The three waves' speeds in km/s are 6.27, 3.60 and 3.16 along a; 7.22, 3.48 and 3.16 along b; 7.85, 3.60 and 3.48 along c. Over all directions they range from 3.16 to 7.85.", "Debye temperature: 518 K, from a mean speed of 3.91 km/s, which is over the single crystal's directions and weights the slowest waves most.", "Cahill's model gives 1.24 W/(m K) at 300 K for the conductivity that its lattice would have as a glass, which is roughly the least that it could have.", "Slack's formula gives 2.6 W/(m K) at 300 K, for 28 atoms in the primitive cell and a Grüneisen parameter of 1.97, which is only guessed from Poisson's ratio, 0.33. No scattering of phonons was calculated."]}, "run_times": {"this_calculation": ["r²SCAN+rVV10 relaxation in a fixed cell for the elastic constants, 7 runs (28 atoms, 60 k-points, spin-polarised): from 59 s (3 steps) to 3.5 min (6 steps) on 16 vCPUs, summing to 15 min."]}}